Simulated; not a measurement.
{"material": "TiCo₂ on BAs(110)", "family": "metallic compounds on III–V and II–VI semiconductors", "design": {"semiconductor": "BAs", "face": "(110)", "contact": "TiCo2"}, "name": "TiCo₂ on BAs(110)", "semiconductor": "BAs", "semiconductor_face": "(110)", "contact": "TiCo2", "contact_structure": "relaxed from COD 1525441", "contact_space_group": "Fd-3m", "spin": "collinear, started from parallel moments", "terminating_element": null, "segregated_element": null, "method": "Periodic cells of alternating semiconductor and contact, each with two interfaces and its own orientation of the contact, which takes the strain. The learned potential PET-MAD chose each cell's endings and arrangement. Our DFT code then relaxed all but the semiconductor's middle in r²SCAN (PAW, 480 eV). A barrier joins r²SCAN's Fermi level to the bulk's HSE06 band edges through the electrostatic potential in that middle, with spin–orbit coupling in the valence edge. It and the interface energy are means of the cell's two interfaces. The interface energy is against the bulk semiconductor and the strained contact, whose strain energy is r²SCAN's, at the chemical potentials given, which are in the middle of any range that is left free, and against the pure element for any added atoms. What any stress in that crystal adds to their difference is taken out. The comparison with measurements doesn't test that strain energy. The interface energy with no reservoir has each cell at the potentials that favour it least, of those that the two crystals allow. A relaxation has settled once its forces are under 0.12 eV/Å and the next step promises under 0.03 eV, or once they are under 0.35 eV/Å and two steps have gained under 0.03 eV.", "check_against_measurements": {"summary": "This method failed its comparison with measurements on such contacts. Against 47 published barriers of cleanly laid contacts on III–V crystals, nearly all pure metals and two on an antimony-covered face, it was 0.30 eV off (root mean square), and 0.19 eV too low on average. The difference between two contacts on one crystal was 0.22 eV off, which is worse than the 0.17 eV of predicting none, though the difference between two semiconductors under one metal did beat that. These compounds, the ordered alloys and interface energies are unchecked. So these values are this method's, and aren't known to be a real contact's.", "properties": {}}, "notes": ["arsenic's chemical potential is against its layers as r²SCAN relaxed them, which lie much further apart than in grey arsenic", "every interface is clean and at 0 K; the search lets the outer 3 to 4 Å of each crystal mix, which for a reactive metal can take up most or all of the contact, as that may be only 11 Å thick", "the search is short and can miss the lowest arrangement, and the barriers have no image lowering or band bending", "the k-mesh is shifted to leave out the zone's centre, so states at a band's very edge aren't sampled; a negative barrier means that the Fermi level lies in the band, and its size is rough", "VASP supplied the band edges' small steps from the k-mesh to the true extrema, and the spin–orbit shift"], "caution": "Some of these results are doubtful; see the notes after them.", "electron_barrier_eV": 1.32, "hole_barrier_eV": 0.44, "hse06_band_gap_eV": 1.76, "interface_energy_J_per_m2": 0.71, "interface_energy_with_no_reservoir_J_per_m2": 0.95, "values_are": "means over the cells", "cells_without_a_result": 0, "barrier_standard_error_eV": 0.13, "barrier_standard_error_is": "from the difference between a cell's two interfaces", "chemical_potentials_against_the_elements_eV": {"B": -0.1, "As": -0.1, "Ti": -0.37, "Co": -0.19}, "cells": [{"contact_face": "(100)", "contact_strains_percent": [1.2, -4.6], "area_angstrom2": 64.8, "formula": "As52B51Co49Ti29", "electron_barrier_eV": 1.26, "hole_barrier_eV": 0.5, "interface_energy_J_per_m2": 0.63, "rough_electron_barriers_at_the_semiconductors_upper_and_lower_faces_from_the_field_in_its_middle_eV": [1.51, 1.01], "depth_of_the_deepest_atom_whose_bonding_differs_from_the_bulks_angstrom": 3.5, "k_mesh": [4, 4, 1], "largest_force_eV_per_angstrom": 0.104, "relaxation_settled": true, "thickest_mixed_layer_angstrom": 2.7, "contact_atoms": 78, "contact_atoms_over_3.6_angstrom_from_the_semiconductors": 41, "structure_from_the_learned_potential": {"lattice_angstrom": [[-6.769, 0.0, 0.0], [-3.384, -9.573, 0.0], [0.232, -1.444, 36.1]], "species": ["Co", "Co", "Co", "Co", "Co", "Co", "Ti", "Ti", "Ti", "Co", "Co", "Co", "B", "Co", "Co", "Co", "Ti", "Ti", "B", "B", "As", "Ti", "Co", "Co", "Ti", "As", "Ti", "As", "Co", "As", "As", "As", "B", "B", "As", "B", "B", "As", "B", "As", "As", "B", "B", "As", "As", "B", "B", "As", "B", "As", "As", "B", "B", "As", "B", "As", "B", "As", "B", "As", "B", "As", "B", "As", "B", "As", "B", "As", "B", "As", "B", "As", "B", "As", "B", "As", "B", "As", "B", "As", "B", "As", "B", "As", "B", "As", "B", "As", "B", "As", "B", "As", "B", "As", "B", "As", "B", "As", "B", "As", "B", "As", "B", "As", "B", "As", "B", "As", "B", "As", "B", "As", "B", "B", "As", "B", "As", "As", "As", "As", "As", "As", "B", "B", "Ti", "Ti", "Ti", "Co", "Co", "Co", "Co", "B", "B", "Ti", "Ti", "Ti", "Co", "Co", "Co", "Co", "Co", "Co", "Ti", "Ti", "Ti", "Co", "Co", "Co", "Co", "Co", "Co", "Ti", "Ti", "Ti", "Co", "Co", "Co", "Co", "Co", "Co", "Ti", "Ti", "Ti", "Co", "Co", "Co", "Co", "Co", "Co", "Ti", "Ti", "Ti", "Co", "Co", "Co", "Co", "Co", "Co", "Ti", "Ti", "Ti"], "cartesian_positions_angstrom": [[-6.426, -4.978, -16.278], [-2.997, -8.191, -16.148], [-2.936, -2.017, -16.13], [-1.345, -0.374, -16.114], [-4.676, -3.54, -16.001], [-8.082, -6.554, -15.76], [-5.629, -1.201, -15.622], [-5.764, -7.334, -15.256], [-2.246, -4.367, -15.084], [-3.287, -0.336, -14.64], [-6.515, -3.392, -14.498], [-3.281, -6.607, -14.406], [-6.95, -5.428, -14.393], [-4.984, -5.146, -14.352], [-1.485, -1.879, -14.119], [-8.327, -8.24, -14.087], [-3.904, -9.064, -14.097], [-4.009, -2.582, -13.733], [-5.031, -0.547, -13.563], [-6.348, -1.643, -13.448], [-6.294, -8.517, -12.946], [-8.297, -6.324, -12.603], [-3.417, -4.863, -12.475], [-6.531, -4.912, -12.469], [-4.806, -6.786, -12.262], [-1.624, -3.439, -12.262], [-1.425, -0.798, -11.907], [-9.299, -8.573, -11.894], [-5.393, -1.215, -11.7], [-5.043, -3.513, -11.61], [-6.713, -6.029, -10.338], [-3.342, -5.898, -10.237], [-8.514, -7.218, -10.237], [-1.72, -2.424, -10.222], [-3.403, -1.108, -10.156], [-5.006, -7.208, -10.11], [-5.025, -2.389, -9.962], [-6.788, -1.277, -9.871], [-6.774, -4.81, -8.543], [-1.7, -3.62, -8.537], [-8.452, -8.365, -8.492], [-3.38, -4.784, -8.471], [-6.753, -9.536, -8.447], [-5.06, -8.35, -8.444], [-5.072, -3.629, -8.387], [-3.38, -9.531, -8.35], [-1.686, -2.393, -6.807], [-6.772, -5.981, -6.802], [-8.456, -7.175, -6.788], [-3.376, -5.987, -6.779], [-3.381, -1.193, -6.774], [-5.076, -7.168, -6.758], [-5.077, -2.395, -6.728], [-6.765, -1.19, -6.709], [-6.772, -4.786, -5.092], [-8.457, -8.376, -5.086], [-3.378, -4.789, -5.082], [-5.079, -8.37, -5.07], [-3.38, -0.003, -5.076], [-5.072, -3.597, -5.058], [-6.772, 0.006, -5.048], [-1.692, -3.587, -5.095], [-5.077, -2.393, -3.384], [-6.769, -5.983, -3.384], [-1.692, -2.393, -3.384], [-3.384, -5.983, -3.384], [-5.077, -7.18, -3.384], [-3.384, -1.197, -3.384], [-8.461, -7.18, -3.384], [-6.769, -1.197, -3.384], [-3.384, 0.0, -1.692], [-5.077, -3.59, -1.692], [-6.769, 0.0, -1.692], [-1.692, -3.59, -1.692], [-3.384, -4.786, -1.692], [-5.077, -8.376, -1.692], [-6.769, -4.786, -1.692], [-8.461, -8.376, -1.692], [-5.077, -7.18, 0.0], [-3.384, -1.197, 0.0], [-8.461, -7.18, 0.0], [-6.769, -1.197, 0.0], [-1.692, -2.393, 0.0], [-3.384, -5.983, 0.0], [-5.077, -2.393, 0.0], [-6.769, -5.983, 0.0], [-3.384, -4.786, 1.692], [-5.077, -8.376, 1.692], [-6.769, -4.786, 1.692], [-8.461, -8.376, 1.692], [-6.769, 0.0, 1.692], [-1.692, -3.59, 1.692], [-3.384, 0.0, 1.692], [-5.077, -3.59, 1.692], [-1.692, -2.393, 3.384], [-3.384, -5.983, 3.384], [-5.077, -2.393, 3.384], [-6.769, -5.983, 3.384], [-8.461, -7.18, 3.384], [-6.769, -1.197, 3.384], [-5.077, -7.18, 3.384], [-3.384, -1.197, 3.384], [-6.771, 0.05, 5.036], [-1.722, -3.628, 5.091], [-3.369, 0.043, 5.054], [-5.072, -3.622, 5.037], [-6.776, -4.794, 5.126], [-8.446, -8.344, 5.078], [-3.4, -4.833, 5.114], [-5.071, -8.362, 5.045], [-5.105, -2.28, 6.541], [-6.798, -1.168, 6.658], [-1.696, -2.372, 6.709], [-5.048, -7.244, 6.754], [-3.4, -1.13, 6.744], [-8.494, -7.158, 6.796], [-3.405, -5.96, 6.894], [-6.696, -5.993, 6.917], [-4.879, -3.06, 8.334], [-5.14, -8.601, 8.387], [-8.784, -8.502, 8.409], [-1.528, -3.21, 8.62], [-3.632, -0.146, 8.655], [-6.278, -5.158, 8.962], [-3.524, -4.802, 9.314], [-6.984, -0.879, 9.283], [-6.932, -7.272, 9.534], [-6.306, -3.404, 9.968], [-7.967, -5.058, 10.109], [-4.475, -1.626, 10.096], [-2.818, -7.006, 10.233], [-4.605, -8.024, 10.391], [-3.033, -0.354, 10.494], [-2.094, -2.57, 10.994], [-8.653, -9.068, 11.117], [-5.399, -5.762, 11.115], [-1.168, -0.275, 11.461], [-4.508, -3.407, 11.662], [-6.233, -8.246, 11.688], [-2.93, -5.163, 11.761], [-6.221, -1.89, 11.777], [-7.872, -6.552, 11.849], [-7.169, -4.195, 12.591], [-3.724, -7.453, 12.615], [-3.697, -1.067, 12.711], [-6.321, -0.18, 13.328], [-6.181, -6.681, 13.438], [-2.825, -3.468, 13.353], [-1.196, -1.776, 13.355], [-7.906, -8.228, 13.432], [-4.607, -4.948, 13.424], [-5.4, -9.0, 14.285], [-8.782, -5.831, 14.258], [-5.445, -2.662, 14.22], [-2.87, -1.836, 15.03], [-9.665, -8.24, 15.066], [-6.284, -5.05, 15.053], [-4.625, -0.288, 15.039], [-4.512, -6.568, 15.056], [-7.92, -3.397, 15.044], [-7.114, -7.42, 15.906], [-3.69, -4.215, 15.864], [-7.104, -1.033, 15.875], [-2.885, -0.219, 16.677], [-2.851, -6.636, 16.688], [-6.246, -3.433, 16.718], [-4.523, -1.86, 16.691], [-4.61, -8.161, 16.73], [-7.947, -5.03, 16.712], [-8.81, -8.994, 17.532], [-5.381, -5.789, 17.499], [-2.027, -2.612, 17.5], [-6.224, -1.772, 18.293], [-6.316, -8.244, 18.412], [-2.883, -5.058, 18.344], [-1.177, -0.213, 18.363], [-8.007, -6.682, 18.373], [-4.513, -3.438, 18.332], [-3.686, -7.344, 19.203], [-7.199, -4.259, 19.122], [-3.672, -0.945, 19.167]]}, "structure_relaxed_in_r2scan": {"lattice_angstrom": [[-6.769, 0.0, 0.0], [-3.384, -9.573, 0.0], [0.243, -1.446, 36.515]], "species": ["Co", "Co", "Co", "Co", "Co", "Co", "Ti", "Ti", "Ti", "Co", "Co", "Co", "B", "Co", "Co", "Co", "Ti", "Ti", "B", "B", "As", "Ti", "Co", "Co", "Ti", "As", "Ti", "As", "Co", "As", "As", "As", "B", "B", "As", "B", "B", "As", "B", "As", "As", "B", "B", "As", "As", "B", "B", "As", "B", "As", "As", "B", "B", "As", "B", "As", "B", "As", "B", "As", "B", "As", "B", "As", "B", "As", "B", "As", "B", "As", "B", "As", "B", "As", "B", "As", "B", "As", "B", "As", "B", "As", "B", "As", "B", "As", "B", "As", "B", "As", "B", "As", "B", "As", "B", "As", "B", "As", "B", "As", "B", "As", "B", "As", "B", "As", "B", "As", "B", "As", "B", "As", "B", "B", "As", "B", "As", "As", "As", "As", "As", "As", "B", "B", "Ti", "Ti", "Ti", "Co", "Co", "Co", "Co", "B", "B", "Ti", "Ti", "Ti", "Co", "Co", "Co", "Co", "Co", "Co", "Ti", "Ti", "Ti", "Co", "Co", "Co", "Co", "Co", "Co", "Ti", "Ti", "Ti", "Co", "Co", "Co", "Co", "Co", "Co", "Ti", "Ti", "Ti", "Co", "Co", "Co", "Co", "Co", "Co", "Ti", "Ti", "Ti", "Co", "Co", "Co", "Co", "Co", "Co", "Ti", "Ti", "Ti"], "cartesian_positions_angstrom": [[-6.454, -4.975, -16.347], [-3.048, -8.191, -16.263], [-3.006, -1.983, -16.224], [-1.423, -0.342, -16.225], [-4.746, -3.508, -16.198], [-8.169, -6.571, -15.993], [-5.691, -1.196, -15.691], [-5.842, -7.326, -15.267], [-2.207, -4.353, -15.045], [-3.346, -0.326, -14.703], [-6.579, -3.384, -14.508], [-3.287, -6.562, -14.465], [-6.932, -5.394, -14.443], [-4.912, -5.063, -14.45], [-1.527, -1.876, -14.155], [-8.312, -8.163, -14.173], [-3.905, -9.03, -14.168], [-4.071, -2.556, -13.786], [-5.081, -0.488, -13.655], [-6.379, -1.576, -13.522], [-6.301, -8.527, -12.983], [-8.31, -6.278, -12.628], [-3.509, -4.802, -12.488], [-6.495, -4.893, -12.498], [-4.783, -6.827, -12.268], [-1.643, -3.451, -12.255], [-1.469, -0.774, -11.955], [-9.343, -8.509, -11.917], [-5.406, -1.139, -11.792], [-5.088, -3.42, -11.639], [-6.704, -6.05, -10.34], [-3.361, -5.898, -10.227], [-8.524, -7.203, -10.237], [-1.743, -2.429, -10.24], [-3.415, -1.119, -10.191], [-4.997, -7.248, -10.131], [-5.054, -2.37, -9.964], [-6.809, -1.25, -9.941], [-6.774, -4.815, -8.558], [-1.697, -3.606, -8.537], [-8.459, -8.368, -8.504], [-3.386, -4.776, -8.48], [-6.757, -9.55, -8.473], [-5.064, -8.357, -8.451], [-5.077, -3.614, -8.392], [-3.39, -9.546, -8.379], [-1.685, -2.389, -6.806], [-6.775, -5.974, -6.812], [-8.459, -7.175, -6.797], [-3.38, -5.98, -6.788], [-3.384, -1.188, -6.783], [-5.081, -7.167, -6.77], [-5.081, -2.396, -6.728], [-6.765, -1.186, -6.724], [-6.771, -4.786, -5.093], [-8.459, -8.373, -5.09], [-3.382, -4.79, -5.083], [-5.079, -8.365, -5.077], [-3.381, -0.002, -5.078], [-5.074, -3.591, -5.061], [-6.773, 0.008, -5.052], [-1.694, -3.587, -5.097], [-5.077, -2.393, -3.384], [-6.769, -5.983, -3.384], [-1.692, -2.393, -3.384], [-3.384, -5.983, -3.384], [-5.077, -7.18, -3.384], [-3.384, -1.197, -3.384], [-8.461, -7.18, -3.384], [-6.769, -1.197, -3.384], [-3.384, 0.0, -1.692], [-5.077, -3.59, -1.692], [-6.769, 0.0, -1.692], [-1.692, -3.59, -1.692], [-3.384, -4.786, -1.692], [-5.077, -8.376, -1.692], [-6.769, -4.786, -1.692], [-8.461, -8.376, -1.692], [-5.077, -7.18, 0.0], [-3.384, -1.197, 0.0], [-8.461, -7.18, 0.0], [-6.769, -1.197, 0.0], [-1.692, -2.393, 0.0], [-3.384, -5.983, 0.0], [-5.077, -2.393, 0.0], [-6.769, -5.983, 0.0], [-3.384, -4.786, 1.692], [-5.077, -8.376, 1.692], [-6.769, -4.786, 1.692], [-8.461, -8.376, 1.692], [-6.769, 0.0, 1.692], [-1.692, -3.59, 1.692], [-3.384, 0.0, 1.692], [-5.077, -3.59, 1.692], [-1.692, -2.393, 3.384], [-3.384, -5.983, 3.384], [-5.077, -2.393, 3.384], [-6.769, -5.983, 3.384], [-8.461, -7.18, 3.384], [-6.769, -1.197, 3.384], [-5.077, -7.18, 3.384], [-3.384, -1.197, 3.384], [-6.77, 0.036, 5.055], [-1.72, -3.619, 5.099], [-3.371, 0.026, 5.066], [-5.066, -3.61, 5.044], [-6.769, -4.79, 5.119], [-8.442, -8.345, 5.08], [-3.399, -4.834, 5.106], [-5.07, -8.36, 5.054], [-5.113, -2.306, 6.584], [-6.795, -1.176, 6.7], [-1.697, -2.365, 6.718], [-5.039, -7.227, 6.762], [-3.411, -1.139, 6.775], [-8.463, -7.158, 6.793], [-3.374, -5.962, 6.891], [-6.679, -5.963, 6.915], [-4.95, -3.177, 8.361], [-5.098, -8.57, 8.404], [-8.726, -8.47, 8.414], [-1.563, -3.134, 8.655], [-3.573, -0.099, 8.68], [-6.14, -5.058, 8.929], [-3.438, -4.824, 9.32], [-6.914, -0.767, 9.335], [-6.883, -7.198, 9.55], [-6.388, -3.263, 10.06], [-7.861, -5.017, 10.127], [-4.422, -1.566, 10.084], [-2.81, -6.993, 10.265], [-4.609, -7.961, 10.425], [-3.017, -0.277, 10.522], [-2.101, -2.483, 11.0], [-8.596, -8.981, 11.17], [-5.352, -5.689, 11.107], [-1.208, -0.231, 11.585], [-4.541, -3.351, 11.734], [-6.22, -8.162, 11.702], [-2.86, -5.024, 11.791], [-6.195, -1.793, 11.826], [-7.916, -6.497, 11.918], [-7.164, -4.118, 12.577], [-3.748, -7.405, 12.631], [-3.669, -0.985, 12.756], [-6.294, -0.135, 13.454], [-6.207, -6.575, 13.508], [-2.867, -3.371, 13.482], [-1.166, -1.732, 13.48], [-7.878, -8.158, 13.537], [-4.555, -4.918, 13.528], [-5.381, -8.935, 14.355], [-8.788, -5.767, 14.326], [-5.452, -2.582, 14.346], [-2.856, -1.777, 15.209], [-9.629, -8.156, 15.192], [-6.273, -4.97, 15.187], [-4.583, -0.191, 15.189], [-4.548, -6.548, 15.212], [-7.939, -3.357, 15.179], [-7.09, -7.355, 16.047], [-3.712, -4.16, 16.018], [-7.075, -0.951, 16.053], [-2.873, -0.16, 16.896], [-2.864, -6.566, 16.884], [-6.26, -3.366, 16.899], [-4.56, -1.755, 16.9], [-4.562, -8.145, 16.928], [-7.955, -4.964, 16.886], [-8.778, -8.931, 17.799], [-5.393, -5.735, 17.757], [-2.032, -2.537, 17.745], [-6.266, -1.758, 18.565], [-6.272, -8.165, 18.631], [-2.865, -5.002, 18.606], [-1.18, -0.166, 18.635], [-7.976, -6.598, 18.607], [-4.513, -3.372, 18.548], [-3.708, -7.321, 19.532], [-7.236, -4.241, 19.446], [-3.686, -0.916, 19.544]]}}, {"contact_face": "(110)", "contact_strains_percent": [1.2, 1.2], "area_angstrom2": 64.8, "formula": "As52B50Co44Ti27", "electron_barrier_eV": 1.38, "hole_barrier_eV": 0.38, "interface_energy_J_per_m2": 0.79, "k_mesh": [4, 4, 1], "largest_force_eV_per_angstrom": 0.106, "relaxation_settled": true, "thickest_mixed_layer_angstrom": 2.7, "contact_atoms": 71, "contact_atoms_over_3.6_angstrom_from_the_semiconductors": 35, "structure_from_the_learned_potential": {"lattice_angstrom": [[6.769, 4.786, 0.0], [-6.769, 4.786, 0.0], [0.241, -3.326, 35.277]], "species": ["Ti", "Ti", "Co", "Co", "Co", "Ti", "Ti", "Co", "Co", "Co", "Co", "Co", "B", "Ti", "Ti", "Ti", "Co", "Ti", "Co", "Co", "B", "As", "Co", "Ti", "As", "B", "As", "B", "As", "Ti", "B", "As", "B", "As", "As", "B", "B", "As", "As", "B", "As", "B", "B", "B", "As", "As", "B", "As", "B", "As", "B", "As", "B", "As", "B", "As", "B", "As", "B", "As", "B", "As", "B", "As", "B", "As", "B", "As", "B", "As", "B", "As", "B", "As", "B", "As", "B", "As", "B", "As", "B", "As", "B", "As", "B", "As", "B", "As", "B", "As", "B", "As", "B", "As", "B", "As", "B", "As", "B", "As", "B", "As", "As", "B", "As", "B", "As", "As", "B", "B", "B", "B", "As", "B", "B", "As", "As", "As", "As", "As", "As", "As", "Ti", "Co", "Co", "B", "Ti", "Co", "Co", "Ti", "Ti", "Ti", "Co", "Co", "Co", "Co", "B", "Co", "Ti", "Co", "Ti", "Co", "Ti", "Co", "Ti", "Co", "Co", "Co", "Co", "Co", "Co", "Ti", "Ti", "Co", "Co", "Ti", "Ti", "Co", "Co", "Co", "Co", "Co", "Co", "Ti", "Ti", "Co", "Co", "Ti", "Ti", "Co", "Co", "Co", "Co"], "cartesian_positions_angstrom": [[3.782, 4.469, -14.585], [-1.473, 2.116, -14.589], [1.165, 5.701, -14.548], [1.21, 3.308, -14.598], [1.194, 0.853, -14.499], [-1.473, 6.836, -14.494], [-3.061, 4.452, -14.43], [1.213, 8.088, -14.307], [-0.668, 4.534, -13.547], [2.992, 2.122, -13.432], [6.175, 4.535, -13.183], [2.868, 6.705, -13.13], [4.538, 5.643, -12.605], [0.387, 2.082, -12.593], [2.01, 4.396, -12.466], [0.295, 6.879, -12.416], [-1.879, 3.014, -12.026], [-4.811, 4.489, -12.162], [-2.358, 5.632, -11.837], [4.506, 3.374, -11.756], [2.665, 2.065, -11.566], [-0.256, 4.684, -11.25], [5.665, 5.645, -10.995], [3.111, 6.28, -10.716], [-0.085, 8.476, -10.415], [-1.642, 6.846, -10.402], [-3.252, 3.991, -10.21], [-1.77, 2.498, -10.06], [2.91, 3.753, -10.113], [0.54, 2.706, -9.992], [0.01, 9.524, -8.506], [5.052, 5.963, -8.459], [0.031, 4.781, -8.511], [-1.634, 6.031, -8.471], [1.662, 6.055, -8.487], [3.307, 4.816, -8.388], [-3.316, 4.867, -8.379], [-5.046, 5.94, -8.405], [0.01, 3.583, -6.816], [-1.672, 7.199, -6.769], [-0.008, 8.38, -6.768], [-1.689, 2.41, -6.746], [1.689, 7.207, -6.777], [1.686, 2.372, -6.737], [-3.374, 3.598, -6.767], [3.383, 3.572, -6.745], [-3.381, 4.787, -5.07], [1.691, 5.995, -5.087], [-0.001, 0.006, -5.078], [-1.689, 5.983, -5.084], [0.003, 4.791, -5.086], [-1.692, 1.193, -5.075], [3.379, 4.787, -5.073], [-5.078, 5.981, -5.052], [-1.692, 7.18, -3.384], [-3.384, 3.59, -3.384], [1.692, 2.393, -3.384], [0.0, 8.376, -3.384], [1.692, 7.18, -3.384], [0.0, 3.59, -3.384], [-1.692, 2.393, -3.384], [3.384, 3.59, -3.384], [-6.769, 4.786, -1.692], [-1.692, 5.983, -1.692], [3.384, 4.786, -1.692], [-5.077, 5.983, -1.692], [-3.384, 4.786, -1.692], [1.692, 5.983, -1.692], [0.0, 4.786, -1.692], [-1.692, 1.197, -1.692], [1.692, 2.393, 0.0], [0.0, 8.376, 0.0], [-1.692, 2.393, 0.0], [3.384, 3.59, 0.0], [-1.692, 7.18, 0.0], [-3.384, 3.59, 0.0], [1.692, 7.18, 0.0], [0.0, 3.59, 0.0], [3.384, 4.786, 1.692], [-5.077, 5.983, 1.692], [0.0, 4.786, 1.692], [-1.692, 1.197, 1.692], [-6.769, 4.786, 1.692], [-1.692, 5.983, 1.692], [-3.384, 4.786, 1.692], [1.692, 5.983, 1.692], [-1.692, 2.393, 3.384], [3.384, 3.59, 3.384], [1.692, 7.18, 3.384], [0.0, 3.59, 3.384], [1.692, 2.393, 3.384], [0.0, 8.376, 3.384], [-1.692, 7.18, 3.384], [-3.384, 3.59, 3.384], [0.003, 4.79, 5.051], [-1.698, 1.193, 5.056], [-3.386, 4.786, 5.094], [1.693, 5.986, 5.097], [3.382, 4.782, 5.083], [-5.072, 5.979, 5.085], [-0.004, -0.0, 5.057], [-1.696, 5.988, 5.099], [0.012, 3.578, 6.701], [-1.693, 2.411, 6.717], [-0.002, 8.368, 6.726], [1.709, 2.396, 6.776], [-3.392, 3.573, 6.788], [3.37, 3.595, 6.79], [1.693, 7.185, 6.812], [-1.723, 7.184, 6.824], [0.007, 4.834, 8.28], [0.035, 0.06, 8.321], [-1.741, 1.23, 8.368], [3.368, 4.814, 8.446], [-3.384, 4.719, 8.513], [1.751, 1.238, 8.524], [-1.704, 5.96, 8.548], [1.667, 6.029, 8.566], [0.096, 3.75, 9.947], [0.07, 8.469, 9.95], [3.468, 3.849, 10.333], [-3.482, 3.507, 10.391], [-0.404, 1.324, 10.466], [1.819, 2.279, 10.621], [1.379, 6.939, 10.952], [-0.207, 5.716, 11.077], [-2.946, 5.977, 11.094], [1.376, 4.565, 11.725], [-5.562, 4.74, 11.771], [3.846, 5.986, 11.849], [-1.257, 8.158, 11.93], [-1.284, 3.835, 12.016], [0.569, 2.23, 12.578], [2.998, 3.264, 12.745], [-3.701, 3.586, 12.73], [-0.196, 6.068, 12.909], [-0.595, 0.665, 12.794], [-1.852, 2.324, 13.813], [-4.351, 5.935, 13.916], [4.666, 4.692, 13.869], [2.212, 6.022, 13.946], [-1.975, 4.763, 14.077], [0.657, 8.402, 13.977], [-1.975, 7.104, 14.1], [0.643, 3.742, 14.23], [-0.273, 5.946, 15.219], [-0.111, 1.104, 14.787], [3.063, 3.584, 15.104], [-3.65, 3.374, 15.019], [1.473, 4.798, 16.392], [-5.282, 4.772, 16.177], [-1.144, 8.345, 16.219], [-1.206, 3.526, 16.281], [1.414, 7.169, 16.306], [1.359, 2.364, 16.259], [3.974, 5.907, 16.153], [-2.773, 5.958, 16.306], [3.121, 3.444, 17.414], [-3.585, 3.611, 17.294], [-0.244, 5.986, 17.486], [-0.411, 1.082, 17.131], [-1.957, 7.123, 18.596], [-1.95, 2.326, 18.463], [2.285, 5.939, 18.515], [-4.568, 5.944, 18.445], [4.79, 4.742, 18.482], [-1.946, 4.721, 18.532], [0.593, 8.312, 18.464], [0.582, 3.572, 18.534], [-0.277, 5.844, 19.779], [-0.171, 1.151, 19.44], [3.124, 3.643, 19.734], [-3.701, 3.462, 19.552]]}, "structure_relaxed_in_r2scan": {"lattice_angstrom": [[6.769, 4.786, 0.0], [-6.769, 4.786, 0.0], [0.441, -3.237, 35.63]], "species": ["Ti", "Ti", "Co", "Co", "Co", "Ti", "Ti", "Co", "Co", "Co", "Co", "Co", "B", "Ti", "Ti", "Ti", "Co", "Ti", "Co", "Co", "B", "As", "Co", "Ti", "As", "B", "As", "B", "As", "Ti", "B", "As", "B", "As", "As", "B", "B", "As", "As", "B", "As", "B", "B", "B", "As", "As", "B", "As", "B", "As", "B", "As", "B", "As", "B", "As", "B", "As", "B", "As", "B", "As", "B", "As", "B", "As", "B", "As", "B", "As", "B", "As", "B", "As", "B", "As", "B", "As", "B", "As", "B", "As", "B", "As", "B", "As", "B", "As", "B", "As", "B", "As", "B", "As", "B", "As", "B", "As", "B", "As", "B", "As", "As", "B", "As", "B", "As", "As", "B", "B", "B", "B", "As", "B", "B", "As", "As", "As", "As", "As", "As", "As", "Ti", "Co", "Co", "B", "Ti", "Co", "Co", "Ti", "Ti", "Ti", "Co", "Co", "Co", "Co", "B", "Co", "Ti", "Co", "Ti", "Co", "Ti", "Co", "Ti", "Co", "Co", "Co", "Co", "Co", "Co", "Ti", "Ti", "Co", "Co", "Ti", "Ti", "Co", "Co", "Co", "Co", "Co", "Co", "Ti", "Ti", "Co", "Co", "Ti", "Ti", "Co", "Co", "Co", "Co"], "cartesian_positions_angstrom": [[3.615, 4.44, -14.656], [-1.667, 2.094, -14.629], [0.985, 5.678, -14.621], [1.022, 3.294, -14.697], [1.043, 0.847, -14.652], [-1.632, 6.841, -14.516], [-3.24, 4.456, -14.416], [0.999, 8.078, -14.454], [-0.781, 4.523, -13.525], [2.833, 2.056, -13.522], [5.96, 4.532, -13.373], [2.67, 6.764, -13.239], [4.272, 5.606, -12.717], [0.317, 2.094, -12.649], [1.903, 4.417, -12.456], [0.14, 6.88, -12.391], [-2.075, 3.01, -12.222], [-4.945, 4.498, -12.089], [-2.463, 5.648, -11.884], [4.388, 3.344, -11.861], [2.478, 2.07, -11.641], [-0.319, 4.69, -11.176], [5.624, 5.615, -11.248], [3.059, 6.288, -10.754], [-0.105, 8.526, -10.36], [-1.561, 6.904, -10.444], [-3.298, 3.92, -10.211], [-1.72, 2.421, -10.159], [2.85, 3.755, -10.125], [0.548, 2.602, -10.033], [-0.001, 9.505, -8.447], [5.065, 5.977, -8.46], [0.034, 4.792, -8.539], [-1.641, 6.038, -8.503], [1.669, 6.056, -8.493], [3.318, 4.816, -8.394], [-3.307, 4.842, -8.4], [-5.051, 5.913, -8.392], [0.004, 3.582, -6.826], [-1.677, 7.19, -6.77], [-0.004, 8.369, -6.743], [-1.688, 2.395, -6.757], [1.696, 7.197, -6.769], [1.69, 2.369, -6.742], [-3.365, 3.593, -6.764], [3.387, 3.58, -6.758], [-3.377, 4.787, -5.07], [1.693, 5.984, -5.081], [0.006, 0.008, -5.067], [-1.684, 5.978, -5.083], [0.003, 4.781, -5.098], [-1.687, 1.196, -5.072], [3.388, 4.786, -5.073], [-5.071, 5.985, -5.054], [-1.692, 7.18, -3.384], [-3.384, 3.59, -3.384], [1.692, 2.393, -3.384], [0.0, 8.376, -3.384], [1.692, 7.18, -3.384], [0.0, 3.59, -3.384], [-1.692, 2.393, -3.384], [3.384, 3.59, -3.384], [-6.769, 4.786, -1.692], [-1.692, 5.983, -1.692], [3.384, 4.786, -1.692], [-5.077, 5.983, -1.692], [-3.384, 4.786, -1.692], [1.692, 5.983, -1.692], [0.0, 4.786, -1.692], [-1.692, 1.197, -1.692], [1.692, 2.393, 0.0], [0.0, 8.376, 0.0], [-1.692, 2.393, 0.0], [3.384, 3.59, 0.0], [-1.692, 7.18, 0.0], [-3.384, 3.59, 0.0], [1.692, 7.18, 0.0], [0.0, 3.59, 0.0], [3.384, 4.786, 1.692], [-5.077, 5.983, 1.692], [0.0, 4.786, 1.692], [-1.692, 1.197, 1.692], [-6.769, 4.786, 1.692], [-1.692, 5.983, 1.692], [-3.384, 4.786, 1.692], [1.692, 5.983, 1.692], [-1.692, 2.393, 3.384], [3.384, 3.59, 3.384], [1.692, 7.18, 3.384], [0.0, 3.59, 3.384], [1.692, 2.393, 3.384], [0.0, 8.376, 3.384], [-1.692, 7.18, 3.384], [-3.384, 3.59, 3.384], [0.002, 4.79, 5.054], [-1.696, 1.194, 5.05], [-3.388, 4.788, 5.091], [1.698, 5.979, 5.087], [3.388, 4.784, 5.079], [-5.075, 5.978, 5.086], [-0.004, -0.003, 5.06], [-1.699, 5.984, 5.091], [0.01, 3.581, 6.706], [-1.687, 2.403, 6.715], [0.003, 8.364, 6.731], [1.706, 2.394, 6.782], [-3.386, 3.571, 6.781], [3.368, 3.595, 6.781], [1.699, 7.179, 6.803], [-1.722, 7.186, 6.803], [0.014, 4.832, 8.294], [0.028, 0.053, 8.326], [-1.731, 1.22, 8.368], [3.37, 4.812, 8.45], [-3.388, 4.72, 8.512], [1.74, 1.224, 8.525], [-1.706, 5.954, 8.516], [1.674, 6.018, 8.546], [0.063, 3.74, 9.956], [0.082, 8.464, 9.965], [3.501, 3.858, 10.339], [-3.428, 3.518, 10.433], [-0.408, 1.32, 10.5], [1.813, 2.293, 10.7], [1.397, 6.902, 10.916], [-0.206, 5.681, 11.101], [-2.857, 6.018, 11.024], [1.412, 4.567, 11.752], [-5.465, 4.727, 11.767], [3.812, 6.008, 11.874], [-1.251, 8.243, 11.957], [-1.286, 3.852, 12.047], [0.587, 2.192, 12.68], [2.989, 3.351, 12.848], [-3.762, 3.567, 12.854], [-0.205, 6.082, 12.948], [-0.73, 0.766, 12.797], [-1.88, 2.382, 13.946], [-4.305, 5.992, 13.93], [4.693, 4.755, 14.048], [2.163, 6.1, 13.988], [-1.958, 4.844, 14.152], [0.598, 8.537, 14.037], [-1.971, 7.175, 14.129], [0.633, 3.787, 14.252], [-0.259, 6.075, 15.287], [-0.193, 1.212, 14.998], [3.095, 3.633, 15.247], [-3.596, 3.545, 15.153], [1.444, 4.837, 16.473], [-5.31, 4.821, 16.297], [-1.122, 8.408, 16.367], [-1.155, 3.608, 16.428], [1.453, 7.221, 16.397], [1.415, 2.408, 16.388], [3.989, 5.996, 16.275], [-2.799, 6.031, 16.421], [3.106, 3.606, 17.59], [-3.64, 3.651, 17.502], [-0.246, 6.048, 17.602], [-0.294, 1.203, 17.42], [-1.966, 7.207, 18.73], [-1.952, 2.41, 18.684], [2.322, 6.003, 18.741], [-4.558, 6.026, 18.68], [4.806, 4.815, 18.695], [-1.937, 4.818, 18.7], [0.597, 8.392, 18.692], [0.578, 3.638, 18.792], [-0.247, 5.99, 19.925], [-0.255, 1.227, 19.808], [3.13, 3.658, 19.955], [-3.635, 3.602, 19.816]]}}], "notes_on_the_results": {"notes": ["in all of its cells the two crystals have mixed, so the interface isn't abrupt: the barrier there is that of the mixed layer found, and not of the contact's own crystal and face, and the interface energy includes the heat of that reaction, as far as this thin cell and short search let it go", "the search could add or remove atoms at the chemical potentials given, as if from a reservoir, and the interface energy includes what that gained; had the two crystals been their only source, with pure elements left over, the same cells would give 0.95 J/m², or less if those elements reacted in turn", "the learned potential has no spin; in r²SCAN the moments were started parallel, and some may have turned over; no other start was tried, though another order may lie lower, and the real crystal may be antiferromagnetic or nonmagnetic"]}, "run_times": ["structure search with the learned potential PET-MAD, 2 runs (173 to 181 atoms): 1,250 to 1,458 s each on 16 vCPUs (AMD EPYC).", "r²SCAN relaxation in our DFT code, 2 runs (173 to 181 atoms): 1,867 to 3,667 s each on 16 vCPUs (AMD EPYC, Intel Xeon).", "r²SCAN single point in our DFT code (181 atoms): 6,557 s on 60 vCPUs (Intel Xeon).", "r²SCAN single point in our DFT code (173 atoms): 625 s on 60 vCPUs (Intel Xeon).", "r²SCAN relaxation of the bulk contact, strained and unstrained, in our DFT code, 2 runs (6 atoms): 352 to 395 s each on 4 vCPUs (Intel Xeon)."]}